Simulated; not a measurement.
{"formula": "Mn3F8", "space_group": "Cc", "property": "effective masses", "method": {"name": "r²SCAN+U+rVV10 without spin–orbit coupling or phonons, as the bare bands' conductivity masses, averaged over each edge's carriers at 300 K", "program": "The DFT code and BoltzTraP2 26.3.1"}, "notes": ["The layers lie in the ab plane.", "A carrier's mass is the harmonic mean over directions.", "The distance to the next band is the least at one k-point, among the states within 0.1 eV of the edge.", "A density-of-states mass is that of one band with both spins which would hold as many carriers.", "The moments are held in their order, which a real crystal may have lost at 300 K. Another order, even of nearly the same energy, can halve or double a heavy mass.", "Values are capped at 50 mₑ. A heavier mass is only rough, and the interpolation's noise can make it far too light.", "These masses can depend strongly on the U, and with the same U two codes differed by a quarter in one of our tests. Real carriers in such a crystal may hop as small polarons, which are left out.", "Coordinates of k are in the reciprocal axes of the conventional cell.", "The remaining notes are on the crystal's structure and ground state.", "In our tests on five chlorides and bromides, the gap in r²SCAN with a U was up to 1.5 eV too narrow. We have tested no fluoride, whose gap may be several eV too narrow.", "r²SCAN+U+rVV10 can choose the wrong magnetic order, or give one to a crystal that really has none."], "caution": "Some of these results are doubtful; see the notes after them.", "structure": {"cell": {"a": 6.592, "b": 10.834, "c": 8.061, "beta": 91.15}, "sites": [["Mn", "4a", -0.0022, 0.0845, -0.0075], ["Mn", "4a", 0, 0.4172, 0.5], ["Mn", "4a", 0.2506, 0.1679, 0.5139], ["F", "4a", 0.0275, 0.0547, 0.6244], ["F", "4a", 0.0441, 0.2405, 0.3965], ["F", "4a", 0.229, 0.1535, 0.0864], ["F", "4a", 0.2593, -0.0247, 0.8769], ["F", "4a", 0.2551, 0.318, 0.6377], ["F", "4a", 0.2643, 0.4836, 0.3987], ["F", "4a", 0.4611, 0.2711, 0.374], ["F", "4a", 0.4563, 0.09, 0.6315]], "relaxed_in": "r²SCAN+U+rVV10 (U = 1.7 eV on Mn)", "starting_structure": "a calculated one from the Materials Project"}, "values": {"electron_mass_mₑ": 10, "electron_masses_by_direction_mₑ": {"along b": 5.0, "along a": 11, "along c": "over 50"}, "electron_mass_within_layers_mₑ": 6.9, "electron_density_of_states_mass_mₑ": 11, "effective_density_of_conduction_states_at_300_K_per_cm3": 9.8e+20, "conduction_bottom_at": "zone-boundary point k = (0.5, 0.5, −0.5)", "distance_to_the_next_conduction_band_of_its_spin_eV": 0.0, "distance_to_the_conduction_bottom_of_the_other_spin_eV": 1.88, "hole_mass_mₑ": 12, "hole_masses_by_direction_mₑ": {"at 4° from a": 5.8, "along b": 18, "at 4° from the normal to the ab plane": "over 50"}, "hole_mass_within_layers_mₑ": 8.7, "hole_density_of_states_mass_mₑ": 9.7, "effective_density_of_valence_states_at_300_K_per_cm3": 7.5e+20, "valence_top_at": "Γ", "distance_to_the_next_valence_band_of_its_spin_eV": 0.0, "distance_to_the_valence_top_of_the_other_spin_eV": 2.5}, "ground_state": {"method": "r²SCAN+U+rVV10", "program": "dft", "energy_above_hull_meV_per_atom": 99, "magnetic_order": "ferromagnetic", "kind_of_order_is_decided_in_this_method": false}, "notes_on_the_results": {"notes": ["Electrons, whose edge lies at the zone-boundary point k = (0.5, 0.5, −0.5): 4.97 mₑ along b, 11.4 along a and 120 along c, with a harmonic mean of 10.1. Within the layers the mass runs from 4.97 mₑ along b to 11.4 along a, with a harmonic mean of 6.93. Their density-of-states mass, that of one band with both spins which would hold as many carriers as all their valleys do, is 11.5 mₑ. At the edge's own wavevector, the next band of its spin lies 0.18 eV higher. Among the states within 0.1 eV of the edge, that vertical distance falls to zero. The other spin's edge lies about 1.88 eV higher.", "Holes, whose edge lies at Γ: 5.78 mₑ at 4° from a, 17.6 along b and 84 at 4° from the normal to the ab plane, with a harmonic mean of 12.4. Within the layers the mass runs from 5.81 mₑ along a to 17.6 along b, with a harmonic mean of 8.73. Their density-of-states mass, that of one band with both spins which would hold as many carriers as all their valleys do, is 9.65 mₑ. At the edge's own wavevector, the next band of its spin lies 0.02 eV lower. Among the states within 0.1 eV of the edge, that vertical distance falls to zero. The other spin's edge lies about 2.50 eV lower.", "The gap of these bands, 1.51 eV, is well under HSE06's, 2.99, but HSE06 can overstate the gaps of such compounds, so either may be the nearer.", "The remaining notes are on the crystal's structure and ground state.", "The magnetic order is undecided, since the lowest states are too close to rank with confidence."], "on_the_method": {"known_error": "We have no test on magnets or on bands as narrow as its electrons' and holes', whose masses depend strongly on the functional and the U, and whose real carriers often hop as small polarons."}}, "run_times": {"this_property": ["r²SCAN+U+rVV10 single point with band energies, 6 runs (22 atoms, 144 k-points, spin-polarised): from 26 s (bands at 1 k-point) to 2.8 min (bands at 320 k-points) on 16 vCPUs (AMD EPYC), summing to 8.2 min.", "BoltzTraP2, band interpolation and Boltzmann transport (22 atoms, 6 bands, 445 irreducible k-points): 5 s on 4 vCPUs (Intel Xeon).", "Together these used 2.2 vCPU-hours."]}}